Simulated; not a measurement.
{"formula": "KCuHF6", "space_group": "P1", "property": "band gap", "method": {"name": "HSE06, without phonons or spin–orbit coupling", "program": "dft", "known_error": "In our tests on 44 magnetic insulators of 3d metals, HSE06 missed the measured gap, mostly an edge of absorption, by 0.7 eV on average, and was usually too wide."}, "notes": ["The least direct gap is taken within one spin.", "HSE06's band edges were sought on its k-mesh, at points where the ground state's bands lie at or near their edges, and where its own levels pointed to a narrower gap. So a place that symmetry doesn't fix is usually taken from those bands, and is only rough.", "Excitations within a partly filled d shell can absorb light far below this gap.", "Coordinates of k are in the reciprocal axes of the conventional cell.", "The remaining notes are on the crystal's structure and ground state.", "r²SCAN can choose the wrong magnetic order, or give one to a crystal that really has none."], "caution": "The crystal's structure or ground state is in some doubt; see the notes after the results.", "structure": {"cell": {"a": 4.909, "b": 4.999, "c": 4.94, "alpha": 91.14, "beta": 98.61, "gamma": 106.46}, "sites": [["K", "1a", 0, 0, 0], ["Cu", "1a", 0.4981, 0.5072, 0.5047], ["H", "1a", 0.5047, 1.0122, 0.4892], ["F", "1a", 0.1683, 0.2911, 0.5759], ["F", "1a", 0.3176, 0.5685, 0.1858], ["F", "1a", 0.4525, 0.8425, 0.6655], ["F", "1a", 0.5477, 0.1608, 0.3368], ["F", "1a", 0.6794, 0.4391, 0.8204], ["F", "1a", 0.8293, 0.7169, 0.4301]], "relaxed_in": "r²SCAN", "starting_structure": "a calculated one from the Alexandria database"}, "values": {"band_gap_eV": 2.77, "gap_type": "between opposite spins", "valence_top_at": "zone-boundary point k = (0, 0, 0.5)", "conduction_bottom_at": "near k = (−0.36, 0.45, 0.33)", "least_direct_gap_eV": 2.84, "least_direct_gap_at": "zone-boundary point k = (−0.5, 0.5, 0.5)", "sizes_of_the_largest_moments_within_atomic_spheres_μB": {"Cu": 0.63, "F": 0.14}}, "ground_state": {"method": "r²SCAN", "program": "dft", "energy_above_hull_meV_per_atom": 41, "band_gap_eV": 1.28, "magnetic_order": "ferromagnetic", "kind_of_order_is_decided_in_this_method": false}, "notes_on_the_results": {"notes": ["The valence top is in the minority spin, and the conduction bottom in the other.", "The remaining notes are on the crystal's structure and ground state.", "The magnetic order is undecided, since the lowest states are too close to rank with confidence."]}, "run_times": {"this_property": ["HSE06 single point with band energies (9 atoms, 72 k-points, bands at 5 k-points, spin-polarised): 33 s on 16 vCPUs (Intel Xeon)."]}}